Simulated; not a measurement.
{"series": "Si in place of the oxide's cation, in a stack of monoclinic HfO₂(010) between Mo(110) electrodes with 5.6 more O per nm², by its depth", "what_changes": "its depth", "about": "These values are gathered from the members' own records, and the series may have further members that aren't given here. A pair of members is compared in the methods that have both. The methods disagree on it if two put it in opposite orders, each by more than any stated margin, and it's otherwise too close to tell if one is within that margin. Signs are counted likewise. A percentage is null where the mean size is within the margin. Agreement between methods doesn't show that they're right.", "quantities": [{"quantity": "the formation energy at the electrode's Fermi level, with atoms from their elements, in eV", "methods_and_checks": ["Plane-wave PAW DFT, with waves that fade out about a cutoff of 510 eV and end at 561, a shifted 2×2×1 k-mesh and 0.2 eV of Gaussian smearing, extrapolated to none. The meta-GGA r²SCAN relaxed all the atoms, and so did the screened hybrid HSE06 for a defect that was put over 3.5 Å into the oxide. The other values, with the meta-GGA LAK's and the GGA PBEsol's, are single points on r²SCAN's structures. Each functional's last run had a search for lower electronic states, and a free spin unless a note says otherwise. A hybrid gives the oxide the widest gap of these, and is the least suited to the metal. Against 10 measured barriers for electrons, in stacks with stoichiometric interfaces, HSE06 was 1.34 eV off on average (42% of their size), mostly too low. That failed our check, as it did no better between like cases than predicting no change. Against 8 measured barriers for electrons, in stacks with oxidised interfaces, HSE06 was 0.80 eV off on average (25% of their size), mostly too low. That failed our check, as it did no better between like cases than predicting no change. A defect's shift of the barrier had the measured sign in 9 of 9 cases in HSE06, as a median over sites, though 7 of those medians were under 0.1 eV. No formation energy or size of a shift was checked. The cell is neutral, so any charge on the defect comes from the electrodes, whose Fermi level sets it. Every value is for this cell's 9.4 × 10¹³ defects per cm², with no correction to a lone defect. Inside the oxide that density favours smaller charges, lowers a positive defect's levels and raises a negative one's. No value has vibrations or temperature."], "members": [{"member": "3.1 Å from the electrode's outer plane at interface 1, in the monoclinic HfO₂, where Hf91 had seven O", "note": "In r²SCAN O79 has left its site, 1.9 Å from the electrode's outer plane at interface 1, for a place 1.8 Å away and 1.2 Å from the electrode's outer plane at interface 1. So the values are of the defect together with that rearrangement. The barrier's shift is this form's, and not the defect's in general. In r²SCAN another form, in which no atom has left its site, is 0.15 eV higher, and at this cell's density shifts it by +0.17 eV instead of −0.07.", "HSE06": 3.52, "LAK": 3.53, "r²SCAN": 3.67, "PBEsol": 3.51}, {"member": "10.6 Å from the electrode's outer plane at interface 2, in the monoclinic HfO₂, where Hf161 had seven O", "note": "Its charge state is 0 in HSE06, LAK and r²SCAN.", "HSE06": 4.61, "LAK": 4.69, "r²SCAN": 4.7}], "agreement": {"margin": 0.05, "all methods": {"on_each_member's_sign": {"agree": 2, "disagree": 0}, "on_each_pair's_order": {"agree": 1, "disagree": 0}}, "LAK against HSE06": {"on_each_member's_sign": {"agree": 2, "disagree": 0}, "on_each_pair's_order": {"agree": 1, "disagree": 0}, "mean_difference": 0.045, "mean_absolute_difference_as_percent_of_the_mean_size": 1.1, "mean_absolute_difference_in_changes_between_members_as_percent_of_their_mean_size": 6.4}, "r²SCAN against HSE06": {"on_each_member's_sign": {"agree": 2, "disagree": 0}, "on_each_pair's_order": {"agree": 1, "disagree": 0}, "mean_difference": 0.12, "mean_absolute_difference_as_percent_of_the_mean_size": 3.0, "mean_absolute_difference_in_changes_between_members_as_percent_of_their_mean_size": 5.5}}}]}